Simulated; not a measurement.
{"formula": "CaPt2Al2", "space_group": "I4/mmm", "property": "surface energy and work function", "of": {"face": "(1 0 1)", "terminations": ["Al, with Pt at 0.50 Å beneath it as cut", "Ca, with Al at 0.96 Å beneath it as cut"]}, "method": {"name": "r²SCAN on a slab", "program": "dft", "known_error": "In our r²SCAN tests, work functions were 0.2 eV too low on average and up to 0.7 (37 faces of 16 crystals), and five elements' mean surface energies within 21% of measurement; compounds' are untested."}, "notes": ["The surface stress is rough: in our test on one face of a metal, it went from 0.8 to 1.9 N/m with the mesh and the thickness.", "The cut breaks 16.4 Ca–Al (3.48 Å), 16.4 Ca–Pt (3.19 Å), 8.2 Al–Al (2.88 Å) and 8.2 Pt–Al (2.51 Å) bonds per nm², for the two new faces together.", "The slab's two sides differ, so its energy and stress are their means, and any pair of numbers is in the order of the terminations.", "The slab is bare and stoichiometric. A learned potential (PET-OMat) chose its cut and starting positions, from which r²SCAN relaxed it, with its middle held. A reconstruction may have been missed, and no other thickness was tried.", "The values leave out spin–orbit coupling."], "values": {"mean_surface_energy_J_per_m2": 1.35, "work_function_eV": [4.4, 2.6], "mean_tensile_surface_stress_averaged_over_directions_N_per_m": 0.8, "outer_atoms_move_out_from_slab_middle_A": [{"Al": -0.18}, {"Ca": -0.26}]}, "structure": {"cell": {"a": 4.073, "c": 11.281}, "sites": [["Ca", "2a", 0, 0, 0], ["Pt", "4e", 0, 0, 0.3794], ["Al", "4d", 0, 0.5, 0.25]], "relaxed_in": "r²SCAN", "starting_structure": "a calculated one from the Open Quantum Materials Database", "slab": {"atoms": 20, "thickness_A": 15.3, "surface_cell": {"a": 4.07, "b": 6.33, "gamma": 108.8}}}, "ground_state": {"method": "r²SCAN", "program": "dft", "energy_above_hull_meV_per_atom": 0, "magnetic_order": "none"}, "notes_on_the_results": {"notes": ["Another cut of this face gives 1.33 J/m²."]}, "run_times": {"this_property": ["The learned potential PET-OMat, first guess at the structure, which DFT may not use (5 atoms): 8 s on 4 vCPUs (AMD EPYC).", "The learned potential PET-OMat, screening and relaxations of candidate slabs, 3 runs (at most 112 atoms): from 35 s (1 face) to 2.3 min (13 faces) on 16 vCPUs (AMD EPYC), summing to 3.5 min.", "r²SCAN relaxation in a fixed cell, 5 runs (cell with vacuum): from 10 s (15 atoms, 81 k-points, 4 steps) to 2.5 min (40 atoms, 36 k-points, 5 steps) on 16 vCPUs, summing to 5.0 min.", "r²SCAN single point, 6 runs: from 29 s (10 atoms, 1,200 k-points) to 83 s (30 atoms, 98 k-points, cell with vacuum) on 16 vCPUs, summing to 5.4 min.", "r²SCAN single point, 4 runs: from 48 s to 80 s (both of those: 5 atoms, 2,352 k-points) on 4 vCPUs (Intel Xeon), summing to 4.4 min.", "Together these used 4.0 vCPU-hours.", "These runs were for 5 cuts of its faces together."]}}